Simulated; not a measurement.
{"formula": "MgZnSe2", "space_group": "Cm", "property": "pair of antisites", "of": {"defect": "Mg and Zn on each other's sites", "charge": 0}, "method": {"name": "r²SCAN+rVV10 supercell, relaxed in a fixed cell", "program": "dft", "known_error": "It wasn't checked against measurement; in seven tests a larger cell changed it by up to 0.34 eV, and may change it by more where the two atoms aren't neighbours or leave their sites."}, "notes": ["Two nearby atoms of unlike elements, from among Mg and Zn, were exchanged in a supercell of 64 atoms that repeats every 10.8 Å, and all atoms were relaxed in the fixed cell.", "Only the neutral defect was calculated, though in a crystal with a gap a charged one may cost less.", "An element's sites are numbered in the order in which the structure lists them.", "The remaining notes are on the crystal's structure and ground state.", "The gap in r²SCAN+rVV10 is typically 20 to 30% too narrow, by our tests."], "structure": {"cell": {"a": 13.558, "b": 4.078, "c": 7.106, "beta": 99.82}, "sites": [["Mg", "2a", 0, 0, 0], ["Mg", "2a", 0.2461, 0, 0.7402], ["Zn", "2a", 0.4944, 0, 0.492], ["Zn", "2a", 0.7483, 0, 0.2495], ["Se", "2a", 0.1913, 0, 0.0683], ["Se", "2a", 0.4371, 0, 0.8005], ["Se", "2a", 0.6781, 0, 0.5452], ["Se", "2a", 0.932, 0, 0.3161]], "relaxed_in": "r²SCAN+rVV10", "starting_structure": "a calculated one from the Alexandria database"}, "values": {"energy_to_exchange_two_nearby_atoms_eV": 0.0}, "ground_state": {"method": "r²SCAN+rVV10", "program": "dft", "energy_above_hull_meV_per_atom": 26, "magnetic_order": "none"}, "notes_on_the_results": {"notes": ["The cheapest pair is Mg1–Zn1 (4.06 Å), whose exchange takes 0.00 eV.", "The mean distance to the atoms that were nearest to each site goes from 2.55 to 2.46 Å with Zn on Mg1's site (4 Se) and from 2.46 to 2.55 Å with Mg on Zn1's site (4 Se).", "The crystal's gap in r²SCAN+rVV10 is 2.50 eV, and the swap leaves no level deep in it, and no free electrons or holes.", "A learned potential (PET-OMat) gave DFT its first guesses, and found no other low minimum by pushing the atoms around this pair, leaving aside any in which it goes back. Also relaxed: Mg2–Zn2 (4.15 Å), at the same energy; Mg2–Zn1 (4.11 Å), at the same energy; Mg2–Zn2 (4.04 Å), at the same energy; Mg1–Zn1 (4.14 Å), at the same energy; Mg1–Zn2 (4.07 Å), 0.01 eV higher; Mg1–Zn2 (4.10 Å), 0.01 eV higher; Mg2–Zn1 (4.06 Å), 0.01 eV higher."]}, "run_times": {"this_property": ["The learned potential PET-OMat, relaxations of a supercell with an antisite pair (64 atoms, 8 defect positions): 22 s on 16 vCPUs (Intel Xeon).", "r²SCAN+rVV10 relaxation in a fixed cell, 9 runs (64 atoms, 9 k-points): from 51 s to 74 s (both of those: 3 steps) on 16 vCPUs (AMD EPYC), summing to 9.1 min.", "r²SCAN+rVV10 single point, 24 runs (64 atoms): from 41 s (12 k-points) to 1.9 min (9 k-points, spin-polarised) on 16 vCPUs (AMD EPYC), summing to 30 min.", "r²SCAN+rVV10 single point, 2 runs (8 atoms): 16 s (72 k-points) and 19 s (96 k-points) on 4 vCPUs (AMD EPYC).", "Together these used 11 vCPU-hours.", "Its runs, timed or not, include those on the perfect crystal."]}}